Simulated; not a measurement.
{"formula": "MgCu2Zn10", "space_group": "Fmmm", "property": "optical response and colour of a metal", "method": {"name": "r²SCAN", "program": "dft", "known_error": "In our tests on 21 metals, its reflectance near 633 nm missed the measured one by 4 percentage points in the median, but by 19 to 28 in copper, TiN and AuAl₂, and in an earlier test by 38 in VN."}, "notes": ["The spectrum is that of independent particles, without local fields or spin–orbit coupling. The free electrons' damping isn't calculated, but taken as 0.1 eV. The transitions between bands are smeared by 0.1 eV, and their lifetimes, which would smooth peaks and dips, are left out.", "A reflectance is a flat surface's at normal incidence, and the colour is that of its mirror reflection in daylight. They and ε are means over polarisations. The film is free-standing and has that mean ε, and the sunlight is AM1.5G. The sphere is far smaller than the wavelength, and a value for a range is a mean over photon energy.", "The lowest plasmon is taken as the first energy at which ε₁ rises through zero with an ε₂ under 2, or under 5 if that zero is sharp. The strongest peak of energy loss can lie far higher. Over 8 eV ε₁ often grazes zero, so the plasmon can be many eV wide, and another zero could have counted. Its energy hasn't been tested against measurement."], "values": {"unscreened_plasma_energy_of_free_electrons_eV": 6.54, "least_unscreened_plasma_energy_over_polarisations_eV": 5.77, "polarisation_of_plasmon_and_onset": "along c", "lowest_plasmon_eV": 12.12, "interband_onset_eV": null, "reflectance_percent": {"450 nm": 75, "550 nm": 76, "633 nm": 77, "650 nm": 78}, "permittivity_at_633_nm": {"ε1": -24, "ε2": 24}, "interband_ε2": {"0.5 eV": 141, "0.75 eV": 94, "1 eV": 66, "1.25 eV": 47, "1.5 eV": 35, "2 eV": 23, "3 eV": 11, "5 eV": 3.1}, "plasmonic_quality_−ε1/ε2_at_633_nm": 0.99, "colour_CIELAB": {"L*": 90, "a*": 1, "b*": 1, "C*": 1}, "sunlight_absorbed_by_an_opaque_piece_percent": 20, "daylight_through_a_10_nm_film_percent": 15, "width_of_hyperbolic_range_eV": 0.0, "absorption_of_a_small_sphere_in_water_um2_per_um3": {"400 to 700 nm": 8.8, "700 to 1350 nm": 2.0}, "mean_interband_ε2_from_800_to_2500_nm": 72}, "structure": {"cell": {"a": 5.047, "b": 12.056, "c": 12.308}, "sites": [["Mg", "4a", 0, 0, 0], ["Cu", "8e", 0.25, 0.25, 0], ["Zn", "8d", 0.25, 0, 0.25], ["Zn", "16m", 0, 0.1104, 0.3926], ["Zn", "16m", 0, 0.1776, 0.1698]], "relaxed_in": "r²SCAN", "starting_structure": "a calculated one from the Alexandria database"}, "ground_state": {"method": "r²SCAN", "program": "dft", "energy_above_hull_meV_per_atom": 38, "magnetic_order": "none"}, "notes_on_the_results": {"notes": ["The free electrons' plasma energy is 6.54 eV (6.9 along a, 5.8 along b and 6.9 along c). The plasmon is given for light polarised along c, where the crystal conducts best. With the transitions between bands, the lowest plasmon lies at 12.12 eV, where that polarisation's ε₁ rises through zero and ε₂, with the free electrons' part, is 0.87.", "For light polarised along c, the ε₂ of the transitions between bands is already over 1 at 0.3 eV, the lowest energy that is looked at, so no onset is given. A clear window, in which it stays under 1 just above the plasmon, is looked for only where the plasmon lies under 5 eV.", "At 633 nm, depending on the polarisation, it reflects 79% along a, 77% along b and 76% along c, a contrast of 3 points.", "The absorption of a small sphere of it in water has no strong, clear peak between 0.5 and 5 eV, but rises to 110 μm² per μm³ by 5 eV. The sphere's plasmon needs ε₁ near −3.5 and a small ε₂."]}, "run_times": {"this_property": ["r²SCAN single point with independent-particle optics (13 atoms, 375 k-points, 146 bands, k·p interpolation between the k-points): 2.7 min on 4 vCPUs (AMD EPYC)."]}}